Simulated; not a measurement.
{"formula": "BaCuSF", "space_group": "P4/nmm", "property": "relaxed structure and ground state", "method": {"name": "PBE+D3", "program": "dft", "in_general": "The crystal is relaxed with density functional theory in a plane-wave PAW code, using PBE+D3, with spin. That is PBE, a GGA functional, with the D3(BJ) correction for dispersion forces. DFT starts from a learned potential's guess (PET-MAD or PET-OMat) where that lies near the starting structure, and from the starting structure too where the guess goes far. A few collinear magnetic orders are tried wherever a moment survives, and the relaxation keeps the starting symmetry unless such an order lowers it. All this is at 0 K, for perfectly ordered crystals, without zero-point energy, spin–orbit coupling or a Hubbard U."}, "values": {"volume_Å3_per_atom": 18.59, "density_g_per_cm3": 5.63, "formation_energy_eV_per_atom": -2.101, "band_gap_eV": 1.6, "least_direct_gap_eV": 1.6, "magnetic_order": "none"}, "structure": {"origin_choice": 2, "cell": {"a": 4.063, "c": 9.009}, "sites": [["Ba", "2c", 0.25, 0.25, 0.3192], ["Cu", "2a", 0.75, 0.25, 0], ["S", "2c", 0.25, 0.25, 0.8548], ["F", "2b", 0.75, 0.25, 0.5]], "relaxed_in": "PBE+D3", "starting_structure": "a calculated one from the Materials Project", "before_relaxation": {"space_group": "P4/nmm", "origin_choice": 2, "cell": {"a": 4.13, "c": 9.106}, "sites": [["Ba", "2c", 0.25, 0.25, 0.3199], ["Cu", "2a", 0.75, 0.25, 0], ["S", "2c", 0.25, 0.25, 0.8565], ["F", "2b", 0.75, 0.25, 0.5]]}}, "notes_on_the_results": {"notes": ["Relaxed BaCuSF: space group P4/nmm, 8 atoms in the primitive cell, 18.59 Å³ per atom, 5.63 g/cm³", "Neighbours: Ba has 4 F at 2.60 Å and 4 S at 3.27 Å [BaF₄S₄ square antiprism]. Cu has 4 S at 2.42 Å and 4 Cu at 2.87 Å [CuS₄ tetrahedron, angles 107 to 114°]. S has 4 Cu at 2.42 Å and 4 Ba at 3.27 Å. F has 4 Ba at 2.60 Å. The shortest Ba–Cu distance is 3.52 Å.", "Formation energy: −2.101 eV per atom, from bcc Ba (space group Im-3m), fcc Cu (space group Fm-3m), orthorhombic S₈ (space group Fddd) and F₂ molecules.", "Magnetism: no moments survive from a start with parallel spins.", "Band gap (PBE+D3): 1.60 eV, direct, at Γ."]}, "run_times": {"this_calculation": ["PBE+D3 single point, 2 runs (8 atoms): 5 s (64 k-points, spin-polarised) and 6 s (256 k-points) on 4 vCPUs (AMD EPYC).", "PBE+D3 relaxation (8 atoms, 64 k-points, 6 steps): 6 s on 4 vCPUs (AMD EPYC).", "PBE+D3 single point with band energies, 2 runs (8 atoms, 64 k-points): 4 s (bands at 3 k-points) and 7 s (bands at 63 k-points) on 4 vCPUs (AMD EPYC).", "s-dftd3, D3 dispersion energies at several volumes (8 atoms): 1 s on 4 vCPUs (Intel Xeon).", "Together these used 1.9 vCPU-minutes."]}}